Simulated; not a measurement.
{"formula": "W2CoP3", "space_group": "C2/m", "property": "magnetic moments under pressure", "method": {"name": "r²SCAN, from cells of slightly less and more volume with the shape and atoms relaxed, at 0 K", "program": "dft", "known_error": "In our tests of r²SCAN on three strongly magnetic metals, the net moment's fall with pressure was within 12% of the measured one in two of them, but three times too small in YFe₂, and in 29 crystals whose d ln m/d ln V was 1 or more, another meta-GGA found no magnetic order in half, and typically differed by a factor of two in the rest."}, "notes": ["The values leave out spin–orbit coupling.", "The remaining notes are on the crystal's structure and ground state.", "r²SCAN puts the magnetic metals Cr, Fe and Co too low in energy beside many of their compounds, so one that has been made can seem unstable, most of all where that element is among its competing phases.", "r²SCAN can give a metal moments that are too large, or that the real one lacks, and can choose the wrong order."], "values": {"log_moment_slope_with_log_volume": 8.98, "hydrostatic_bulk_modulus_GPa": 200}, "structure": {"cell": {"a": 12.488, "b": 3.276, "c": 8.385, "beta": 103.66}, "sites": [["W", "4i", 0.1769, 0, 0.8794], ["W", "4i", 0.3181, 0, 0.6289], ["Co", "2a", 0, 0, 0], ["Co", "2d", 0, 0.5, 0.5], ["P", "4i", 0.0201, 0, 0.3125], ["P", "4i", 0.3255, 0, 0.3446], ["P", "4i", 0.3765, 0, 0.9327]], "relaxed_in": "r²SCAN", "starting_structure": "a calculated one from the Alexandria database"}, "ground_state": {"method": "r²SCAN", "program": "dft", "energy_above_hull_meV_per_atom": 79, "magnetic_order": "antiferromagnetic"}, "notes_on_the_results": {"notes": ["With 2% less and more volume (steps of 0.02 in ln V), and the shape and atoms relaxed, in the same magnetic order, the pressure changes by +4.17 and −3.83 GPa, which is a bulk modulus of 200 GPa. Each 1% of volume changes a by 0.27%, b by 0.45% and c by 0.31%, and the angles too.", "The integral of the spin density's size, which is 0.12 μB per atom, changes by −18.94% when squeezed and by +16.98% when stretched, so d ln m/d ln V is 8.98."]}, "run_times": {"this_property": ["r²SCAN relaxation in a fixed cell, 9 runs (24 atoms, 288 k-points, spin-polarised): from 1.9 min (3 steps) to 9.2 min (5 steps) on 16 vCPUs, summing to 56 min."]}}